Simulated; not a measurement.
{"formula": "C16H32N6NiO14", "space_group": "P-1", "property": "band gap", "method": {"name": "HSE06, without phonons or spin–orbit coupling", "program": "dft", "known_error": "In our tests on 44 magnetic insulators of 3d metals, HSE06 missed the measured gap, mostly an edge of absorption, by 0.7 eV on average, and was usually too wide."}, "notes": ["The least direct gap is taken within one spin.", "HSE06's band edges were sought on its k-mesh, at points where the ground state's bands lie at or near their edges, and where its own levels pointed to a narrower gap. So a place that symmetry doesn't fix is usually taken from those bands, and is only rough.", "Excitations within a partly filled d shell can absorb light far below this gap.", "Coordinates of k are in the reciprocal axes of the conventional cell.", "The remaining notes are on the crystal's structure and ground state.", "r²SCAN+rVV10 can choose the wrong magnetic order, or give one to a crystal that really has none."], "caution": "The crystal's structure or ground state is in some doubt; see the notes after the results.", "structure": {"cell": {"a": 7.442, "b": 8.696, "c": 9.721, "alpha": 108.58, "beta": 96.26, "gamma": 96.19}, "sites": [["N", "2i", 0.0184, 0.1295, 0.3197], ["N", "2i", 0.0626, 0.1686, 0.2074], ["N", "2i", 0.0848, 0.2559, 0.4419], ["H", "2i", 0.0363, 0.3688, 0.6539], ["H", "2i", 0.0563, 0.8421, 0.4267], ["H", "2i", 0.1422, 0.7344, 0.0121], ["H", "2i", 0.2032, 0.8793, 0.1629], ["H", "2i", 0.2189, 0.3805, 0.062], ["H", "2i", 0.2573, 0.1366, 0.8892], ["H", "2i", 0.242, 0.4762, 0.8629], ["H", "2i", 0.2816, 0.5799, 0.6144], ["H", "2i", 0.3137, 0.9693, 0.8996], ["H", "2i", 0.3198, 0.6477, 0.8515], ["H", "2i", 0.3355, 0.0313, 0.402], ["H", "2i", 0.3894, 0.6545, 0.2121], ["H", "2i", 0.4187, 0.7519, 0.4815], ["H", "2i", 0.4955, 0.9468, 0.3373], ["H", "2i", 0.445, 0.149, 0.0908], ["H", "2i", 0.5043, 0.8702, 0.7597], ["Ni", "1a", 0, 0, 0], ["C", "2i", 0.0625, 0.2496, 0.5858], ["C", "2i", 0.1602, 0.3237, 0.2558], ["C", "2i", 0.1766, 0.3812, 0.4094], ["C", "2i", 0.2269, 0.1996, 0.661], ["C", "2i", 0.2351, 0.4219, 0.1806], ["C", "2i", 0.2692, 0.536, 0.4958], ["C", "2i", 0.3281, 0.5747, 0.2655], ["C", "2i", 0.3451, 0.6305, 0.4204], ["O", "2i", 0.1019, 0.83, 0.0815], ["O", "2i", 0.2585, 0.0663, 0.9523], ["O", "2i", 0.2649, 0.2655, 0.7978], ["O", "2i", 0.2209, 0.5898, 0.8819], ["O", "2i", 0.3086, 0.0935, 0.5827], ["O", "2i", 0.385, 0.9907, 0.3093], ["O", "2i", 0.4501, 0.8266, 0.8304]], "relaxed_in": "r²SCAN+rVV10", "starting_structure": "a measured one from the Crystallography Open Database"}, "values": {"band_gap_eV": 4.21, "gap_type": "between opposite spins", "valence_top_at": "zone-boundary point k = (0.5, 0, 0)", "conduction_bottom_at": "Γ", "least_direct_gap_eV": 4.33, "least_direct_gap_at": "near k = (0.33, 0.25, −0.17)"}, "ground_state": {"method": "r²SCAN+rVV10", "program": "dft", "energy_above_hull_meV_per_atom": 151, "band_gap_eV": 3.01, "magnetic_order": "ferromagnetic", "kind_of_order_is_decided_in_this_method": false}, "notes_on_the_results": {"notes": ["The valence top is in the minority spin, and the conduction bottom in the other.", "The remaining notes are on the crystal's structure and ground state.", "Its volume ends 7% smaller than in the measured structure from which it began. The calculation leaves out thermal and zero-point expansion.", "The magnetic order is undecided, since the lowest states are too close to rank with confidence. The spins lie 7.4 Å or more apart and hardly couple, so they would be paramagnetic at all but the lowest temperatures."]}, "run_times": {"this_property": ["HSE06 single point with band energies (69 atoms, 12 k-points, bands at 6 k-points, spin-polarised): 80 s on 16 vCPUs (AMD EPYC)."]}}